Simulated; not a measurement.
{"series": "Cu(CH3N(CH3)CH2C(CH3)O)* → Cu* + CH3N(CH3)CH2C(CH3)O*, on the clean faces of conductors", "what_changes": "the face", "about": "These values are gathered from the members' own records, and the series may have further members that aren't given here. A pair of members is compared in the methods that have both. The methods disagree on it if two put it in opposite orders, each by more than any stated margin, and it's otherwise too close to tell if one is within that margin. Signs are counted likewise. A percentage is null where the mean size is within the margin. Agreement between methods doesn't show that they're right.", "quantities": [{"quantity": "the reaction's energy, in eV", "methods_and_checks": ["Plane-wave PAW DFT. rev-vdW-DF2 made the structures and vibrations, from starts that learned potentials proposed, and r²SCAN+rVV10, optB88-vdW and RPBE are single points on those structures. optB88-vdW is close kin to rev-vdW-DF2, so their agreement shows little, and RPBE has no dispersion, so it binds large fragments too weakly. A star marks what is adsorbed. Each fragment is alone in its cell on a clean face, where a film that grows is crowded and rough. Energies are electronic, with no zero-point energy unless they say so. Against 9 binding energies of H, O and small molecules on Ru, Rh and Ir, derived from measurements, the mean absolute error was 0.33 eV (29% of the mean size) in rev-vdW-DF2, 0.49 (43%) in r²SCAN+rVV10, 0.33 (29%) in optB88-vdW and 0.29 (25%) in RPBE. In rev-vdW-DF2, all of them were too strong. RPBE's error is mostly that of NH₃ and two alkanes, which it binds too weakly or not at all. In rev-vdW-DF2, 7 differences between them of over 0.2 eV (0.61 on average) were 25% off, and 100% had the right sign. So rev-vdW-DF2 missed our pass mark (0.2 eV and 25%, with differences under 50% off and 85% right in sign). Trends between faces are barely tested. No measured case had a halogen, a precursor or a large ligand, or was on Mo or a compound. In all 26 whole reactions that were checked against tabulated enthalpies (of metal halides, carbonyls and RuO₄), all four methods put the way from the gaseous precursor to the film too far uphill, by a mean 1.6 to 1.9 eV a molecule (47% to 57% of the mean size). Their spread doesn't show this error, and how it's shared among the steps is unknown."], "members": [{"member": "Cu(111)", "rev-vdW-DF2": 0.63, "r²SCAN+rVV10": 0.65, "optB88-vdW": 0.61, "RPBE": 0.95}, {"member": "η₂-CuAl(001)", "rev-vdW-DF2": -0.12, "r²SCAN+rVV10": 0.07, "optB88-vdW": -0.2, "RPBE": -0.02}, {"member": "θ-CuAl₂(001)", "note": "Cu* moves distant atoms of the slab by up to 0.63 Å, so its energy may include a change of the face itself.", "rev-vdW-DF2": -0.34, "r²SCAN+rVV10": -0.44, "optB88-vdW": -0.42, "RPBE": -0.22}, {"member": "θ-CuAl₂(101)", "rev-vdW-DF2": -0.26, "r²SCAN+rVV10": -0.38, "optB88-vdW": -0.21, "RPBE": -0.25}], "agreement": {"margin": 0.05, "all methods but RPBE": {"on_each_member's_sign": {"agree": 3, "disagree": 1}, "on_each_pair's_order": {"agree": 5, "disagree": 0, "too_close_to_tell": 1}}, "all methods": {"on_each_member's_sign": {"agree": 3, "disagree": 1}, "on_each_pair's_order": {"agree": 4, "disagree": 0, "too_close_to_tell": 2}}, "r²SCAN+rVV10 against rev-vdW-DF2": {"on_each_member's_sign": {"agree": 3, "disagree": 1}, "on_each_pair's_order": {"agree": 6, "disagree": 0}, "mean_difference": -0.0025, "mean_absolute_difference_as_percent_of_the_mean_size": 31.9, "mean_absolute_difference_in_changes_between_members_as_percent_of_their_mean_size": 34.4}, "optB88-vdW against rev-vdW-DF2": {"on_each_member's_sign": {"agree": 4, "disagree": 0}, "on_each_pair's_order": {"agree": 5, "disagree": 0, "too_close_to_tell": 1}, "mean_difference": -0.0325, "mean_absolute_difference_as_percent_of_the_mean_size": 17.0, "mean_absolute_difference_in_changes_between_members_as_percent_of_their_mean_size": 14.8}, "RPBE against rev-vdW-DF2": {"on_each_member's_sign": {"agree": 3, "disagree": 0, "too_close_to_tell": 1}, "on_each_pair's_order": {"agree": 5, "disagree": 0, "too_close_to_tell": 1}, "mean_difference": 0.137, "mean_absolute_difference_as_percent_of_the_mean_size": 40.7, "mean_absolute_difference_in_changes_between_members_as_percent_of_their_mean_size": 31.1}}}, {"quantity": "the barrier, as the rise from the reactants to the highest of them, the top and the products, in eV", "methods_and_checks": ["Plane-wave PAW DFT. rev-vdW-DF2 made the structures and vibrations, from starts that learned potentials proposed, and r²SCAN+rVV10, optB88-vdW and RPBE are single points on those structures. optB88-vdW is close kin to rev-vdW-DF2, so their agreement shows little, and RPBE has no dispersion, so it binds large fragments too weakly. A star marks what is adsorbed. Each fragment is alone in its cell on a clean face, where a film that grows is crowded and rough. Energies are electronic, with no zero-point energy unless they say so. Against 15 barriers of small molecules on Ru, Rh, Ir and NiAl, derived from measurements (three are those of functionals that match molecular beams, one of them RPBE), the mean absolute error was 0.41 eV (46% of the mean size) in rev-vdW-DF2, 0.50 (55%) in r²SCAN+rVV10, 0.35 (39%) in optB88-vdW and 0.16 (18%) in RPBE. On average rev-vdW-DF2 put the 7 from the gas 0.56 eV (77%) too low, the 5 splittings on the surface 0.29 eV (31%) too low and the 3 recombinations 0.28 eV (22%) too high. In rev-vdW-DF2, 29 differences between them of over 0.2 eV (0.87 on average) were 58% off, and 86% had the right sign. So rev-vdW-DF2 missed our pass mark (0.2 eV and 25%, with differences under 50% off and 85% right in sign). RPBE met it. Trends between faces are barely tested. No measured case had a halogen, a precursor or a large ligand, or was on Mo or a silicide. In all 26 whole reactions that were checked against tabulated enthalpies (of metal halides, carbonyls and RuO₄), all four methods put the way from the gaseous precursor to the film too far uphill, by a mean 1.6 to 1.9 eV a molecule (47% to 57% of the mean size). Their spread doesn't show this error, and how it's shared among the steps is unknown."], "members": [{"member": "Cu(111)", "r²SCAN+rVV10": 0.78, "optB88-vdW": 0.7, "RPBE": 1.04}, {"member": "η₂-CuAl(001)", "note": "On a rigid slab the saddle has no imaginary mode, so its lowest one is left out of the rates.", "rev-vdW-DF2": 0.62, "r²SCAN+rVV10": 0.78, "optB88-vdW": 0.57, "RPBE": 0.66}, {"member": "θ-CuAl₂(001)", "note": "Cu* moves distant atoms of the slab by up to 0.63 Å, so its energy may include a change of the face itself. On a rigid slab the saddle has no imaginary mode, so its lowest one is left out of the rates.", "rev-vdW-DF2": 0.37, "r²SCAN+rVV10": 0.49, "optB88-vdW": 0.32, "RPBE": 0.37}, {"member": "θ-CuAl₂(101)", "note": "On a rigid slab the saddle has no imaginary mode, so its lowest one is left out of the rates. ", "rev-vdW-DF2": 0.48, "r²SCAN+rVV10": 0.48, "optB88-vdW": 0.49, "RPBE": 0.47}]}]}